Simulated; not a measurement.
{"formula": "Li2B2Se5", "space_group": "C2/c", "property": "infrared spectrum", "method": {"name": "r²SCAN, from the harmonic vibrations at Γ and the Born charges", "program": "dft", "known_error": "In our tests of r²SCAN on 200 measured infrared and Raman lines of 41 crystals, half of the frequencies were within 1.6% and nine in ten within 7%, soft ones worst, but no intensity was compared with a measurement."}, "notes": ["By symmetry, the optical modes are 13Ag + 14Bg, seen in Raman spectra alone; and 12Au + 12Bu, seen in infrared spectra alone.", "Only a few kinds of bond are examined in naming a mode's motion, so it may also stretch others.", "The lines are at their harmonic, transverse frequencies. Stability away from Γ wasn't calculated. Intensities are areas, averaged over directions and for a mole of the formula as it's written. A relative one has the largest as 100, and is null where symmetry forbids the line. Brackets give the direction of the field that is absorbed. Only the main shares of the kinetic energy are given.", "The remaining notes are on the crystal's structure and ground state.", "The gap in r²SCAN is typically 20 to 30% too narrow, by our tests."], "caution": "Some of these results are doubtful; see the notes after them.", "values": {"infrared_active_lines": 24, "strongest_line_cm-1": 624, "its_intensity_km_per_mol": 429, "total_intensity_km_per_mol": 3016, "highest_polar_longitudinal_frequency_cm-1": 642, "lines": [{"frequency_cm-1": 53, "symmetry": "Bg", "relative_intensity": null, "raman_active": true, "kinetic_energy": "Se 92%"}, {"frequency_cm-1": 72, "symmetry": "Ag", "relative_intensity": null, "raman_active": true, "kinetic_energy": "Se 93%"}, {"frequency_cm-1": 78, "symmetry": "Au (∥ b)", "relative_intensity": 0, "raman_active": false, "kinetic_energy": "Se 96%"}, {"frequency_cm-1": 84, "symmetry": "Bu (⊥ b)", "relative_intensity": 0, "raman_active": false, "kinetic_energy": "Se 94%"}, {"frequency_cm-1": 97, "symmetry": "Ag", "relative_intensity": null, "raman_active": true, "kinetic_energy": "Se 91%"}, {"frequency_cm-1": 98, "symmetry": "Au (∥ b)", "relative_intensity": 5, "raman_active": false, "kinetic_energy": "Se 98%"}, {"frequency_cm-1": 101, "symmetry": "Bu (⊥ b)", "relative_intensity": 0, "raman_active": false, "kinetic_energy": "Se 95%"}, {"frequency_cm-1": 106, "symmetry": "Bg", "relative_intensity": null, "raman_active": true, "kinetic_energy": "Se 93%"}, {"frequency_cm-1": 109, "symmetry": "Bg", "relative_intensity": null, "raman_active": true, "kinetic_energy": "Se 87%"}, {"frequency_cm-1": 110, "symmetry": "Ag", "relative_intensity": null, "raman_active": true, "kinetic_energy": "Se 94%"}, {"frequency_cm-1": 120, "symmetry": "Au (∥ b)", "relative_intensity": 0, "raman_active": false, "kinetic_energy": "Se 97%"}, {"frequency_cm-1": 128, "symmetry": "Bg", "relative_intensity": null, "raman_active": true, "kinetic_energy": "Se 89%"}, {"frequency_cm-1": 152, "symmetry": "Bu (⊥ b)", "relative_intensity": 4, "raman_active": false, "kinetic_energy": "Se 97%"}, {"frequency_cm-1": 164, "symmetry": "Bu (⊥ b)", "relative_intensity": 0, "raman_active": false, "kinetic_energy": "Se 87%"}, {"frequency_cm-1": 171, "symmetry": "Au (∥ b)", "relative_intensity": 4, "raman_active": false, "kinetic_energy": "Se 79%, Li 18%"}, {"frequency_cm-1": 181, "symmetry": "Bg", "relative_intensity": null, "raman_active": true, "kinetic_energy": "Se 91%"}, {"frequency_cm-1": 186, "symmetry": "Ag", "relative_intensity": null, "raman_active": true, "kinetic_energy": "Se 81%"}, {"frequency_cm-1": 187, "symmetry": "Bg", "relative_intensity": null, "raman_active": true, "kinetic_energy": "Se 92%"}, {"frequency_cm-1": 189, "symmetry": "Bu (⊥ b)", "relative_intensity": 7, "raman_active": false, "kinetic_energy": "Se 87%"}, {"frequency_cm-1": 196, "symmetry": "Bu (⊥ b)", "relative_intensity": 42, "raman_active": false, "kinetic_energy": "Li 83%, Se 17%"}, {"frequency_cm-1": 197, "symmetry": "Au (∥ b)", "relative_intensity": 4, "raman_active": false, "kinetic_energy": "Se 65%, Li 32%"}, {"frequency_cm-1": 201, "symmetry": "Ag", "relative_intensity": null, "raman_active": true, "kinetic_energy": "Se 76%, Li 22%"}, {"frequency_cm-1": 209, "symmetry": "Au (∥ b)", "relative_intensity": 5, "raman_active": false, "kinetic_energy": "Se 75%, Li 25%"}, {"frequency_cm-1": 215, "symmetry": "Ag", "relative_intensity": null, "raman_active": true, "kinetic_energy": "Se 91%"}, {"frequency_cm-1": 220, "symmetry": "Au (∥ b)", "relative_intensity": 21, "raman_active": false, "kinetic_energy": "Se 65%, Li 34%"}, {"frequency_cm-1": 220, "symmetry": "Bg", "relative_intensity": null, "raman_active": true, "kinetic_energy": "Li 77%, Se 23%"}, {"frequency_cm-1": 222, "symmetry": "Ag", "relative_intensity": null, "raman_active": true, "kinetic_energy": "Li 62%, Se 37%"}, {"frequency_cm-1": 249, "symmetry": "Bg", "relative_intensity": null, "raman_active": true, "kinetic_energy": "Se 91%"}, {"frequency_cm-1": 250, "symmetry": "Bu (⊥ b)", "relative_intensity": 0, "raman_active": false, "kinetic_energy": "Se 99%"}, {"frequency_cm-1": 256, "symmetry": "Bg", "relative_intensity": null, "raman_active": true, "kinetic_energy": "Se 92%"}, {"frequency_cm-1": 259, "symmetry": "Ag", "relative_intensity": null, "raman_active": true, "kinetic_energy": "Se 96%"}, {"frequency_cm-1": 270, "symmetry": "Bu (⊥ b)", "relative_intensity": 78, "raman_active": false, "kinetic_energy": "Li 87%"}, {"frequency_cm-1": 279, "symmetry": "Bg", "relative_intensity": null, "raman_active": true, "kinetic_energy": "Li 75%, Se 24%"}, {"frequency_cm-1": 281, "symmetry": "Ag", "relative_intensity": null, "raman_active": true, "kinetic_energy": "Li 85%"}, {"frequency_cm-1": 288, "symmetry": "Au (∥ b)", "relative_intensity": 30, "raman_active": false, "kinetic_energy": "Li 88%"}, {"frequency_cm-1": 325, "symmetry": "Bu (⊥ b)", "relative_intensity": 65, "raman_active": false, "kinetic_energy": "Li 92%"}, {"frequency_cm-1": 333, "symmetry": "Bg", "relative_intensity": null, "raman_active": true, "kinetic_energy": "Li 94%"}, {"frequency_cm-1": 333, "symmetry": "Au (∥ b)", "relative_intensity": 56, "raman_active": false, "kinetic_energy": "Li 93%"}, {"frequency_cm-1": 339, "symmetry": "Ag", "relative_intensity": null, "raman_active": true, "kinetic_energy": "Li 87%"}, {"frequency_cm-1": 509, "symmetry": "Bu (⊥ b)", "relative_intensity": 94, "raman_active": false, "kinetic_energy": "B 91%", "motion": "stretches B–Se"}, {"frequency_cm-1": 510, "symmetry": "Bg", "relative_intensity": null, "raman_active": true, "kinetic_energy": "B 91%", "motion": "stretches B–Se"}, {"frequency_cm-1": 535, "symmetry": "Au (∥ b)", "relative_intensity": 80, "raman_active": false, "kinetic_energy": "B 95%", "motion": "stretches B–Se"}, {"frequency_cm-1": 541, "symmetry": "Ag", "relative_intensity": null, "raman_active": true, "kinetic_energy": "B 94%", "motion": "stretches B–Se"}, {"frequency_cm-1": 579, "symmetry": "Ag", "relative_intensity": null, "raman_active": true, "kinetic_energy": "B 95%", "motion": "stretches B–Se"}, {"frequency_cm-1": 582, "symmetry": "Bu (⊥ b)", "relative_intensity": 51, "raman_active": false, "kinetic_energy": "B 95%", "motion": "stretches B–Se"}, {"frequency_cm-1": 583, "symmetry": "Au (∥ b)", "relative_intensity": 0, "raman_active": false, "kinetic_energy": "B 94%", "motion": "stretches B–Se"}, {"frequency_cm-1": 596, "symmetry": "Bg", "relative_intensity": null, "raman_active": true, "kinetic_energy": "B 94%", "motion": "stretches B–Se"}, {"frequency_cm-1": 613, "symmetry": "Au (∥ b)", "relative_intensity": 54, "raman_active": false, "kinetic_energy": "B 95%", "motion": "stretches B–Se"}, {"frequency_cm-1": 624, "symmetry": "Bu (⊥ b)", "relative_intensity": 100, "raman_active": false, "kinetic_energy": "B 94%", "motion": "stretches B–Se"}, {"frequency_cm-1": 627, "symmetry": "Ag", "relative_intensity": null, "raman_active": true, "kinetic_energy": "B 95%", "motion": "stretches B–Se"}, {"frequency_cm-1": 645, "symmetry": "Bg", "relative_intensity": null, "raman_active": true, "kinetic_energy": "B 94%", "motion": "stretches B–Se"}]}, "structure": {"cell": {"a": 10.71, "b": 5.333, "c": 12.472, "beta": 109.99}, "sites": [["Li", "8f", 0.1237, 0.0207, 0.4323], ["B", "8f", 0.141, 0.4475, 0.7077], ["Se", "4e", 0, 0.7543, 0.25], ["Se", "8f", 0.0655, 0.3384, 0.061], ["Se", "8f", 0.245, 0.3195, 0.3391]], "relaxed_in": "r²SCAN", "starting_structure": "a measured one from the Crystallography Open Database"}, "ground_state": {"method": "r²SCAN", "program": "dft", "energy_above_hull_meV_per_atom": 0, "magnetic_order": "none"}, "notes_on_the_results": {"notes": ["The second strongest line, at 509 cm⁻¹, is 94% as strong as the strongest, so a small error could make them change places.", "The Born charges, as means over directions and each element's atoms, are 1.24 for Li, 1.56 for B and −1.12 for Se. A line's dipole needn't follow from the mean Born charges, since their principal values run from 1.00 to 1.51 for Li and from −1.84 to 0.23 for Se."]}, "run_times": {"this_property": ["r²SCAN DFPT Γ-point phonons, permittivity and Born charges with their ground state (18 atoms, 50 k-points, further k-points of its own for the field's response): 71 s on 16 vCPUs (AMD EPYC)."]}}